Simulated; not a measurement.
{"formula": "Al2O3", "space_group": "P2_1/c", "property": "electric field gradients and quadrupole couplings", "method": {"name": "r²SCAN", "program": "dft", "known_error": "In our tests on 74 crystals, 83 quadrupole couplings of various elements lay typically 10% from the measured ones, and within 25% four times in five, though small ones can be far off."}, "notes": ["The gradients are for atoms at rest. Vzz is the tensor's principal value of largest size. A coupling is the size of eQVzz/h, for the isotope's tabulated quadrupole moment Q (Stone, IAEA, INDC(NDS)-0833, 2021). A site's number counts its element's sites in the structure's order.", "The remaining notes are on the crystal's structure and ground state.", "The gap in r²SCAN is typically 20 to 30% too narrow, by our tests."], "caution": "Some of these results are doubtful; see the notes after them.", "structure": {"cell": {"a": 5.343, "b": 8.266, "c": 5.421, "beta": 118.4}, "sites": [["Al", "4e", 0.0345, 0.156, 0.2396], ["Al", "4e", 0.4482, 0.0429, 0.7323], ["O", "4e", 0.1796, 0.2048, 0.5999], ["O", "4e", 0.25, 0.5196, 0.8281], ["O", "4e", 0.3256, 0.6094, 0.3939]], "relaxed_in": "r²SCAN", "starting_structure": "a calculated one from the Alexandria database"}, "values": {"sites": {"Al1": {"Vzz_1e21_V_per_m2": -2.38, "asymmetry": 0.67, "Vzz_axis": "at 17° to its shortest bond (to O)", "isotope": "27Al", "quadrupole_coupling_size_MHz": 8.44, "highest_NQR_line_MHz": 2.36}, "Al2": {"Vzz_1e21_V_per_m2": -1.99, "asymmetry": 0.92, "Vzz_axis": "towards a neighbouring O", "isotope": "27Al", "quadrupole_coupling_size_MHz": 7.06, "highest_NQR_line_MHz": 1.89}, "O1": {"Vzz_1e21_V_per_m2": -4.79, "asymmetry": 0.86, "isotope": "17O", "quadrupole_coupling_size_MHz": 2.96, "highest_NQR_line_MHz": 0.801}, "O2": {"Vzz_1e21_V_per_m2": -2.5, "asymmetry": 0.37, "isotope": "17O", "quadrupole_coupling_size_MHz": 1.55, "highest_NQR_line_MHz": 0.453}, "O3": {"Vzz_1e21_V_per_m2": -4.22, "asymmetry": 0.35, "isotope": "17O", "quadrupole_coupling_size_MHz": 2.61, "highest_NQR_line_MHz": 0.767}}}, "ground_state": {"method": "r²SCAN", "program": "dft", "energy_above_hull_meV_per_atom": 109, "magnetic_order": "none"}, "notes_on_the_results": {"notes": ["By Löwdin's projections, Al1's p orbital along the axis of Vzz holds 0.41 electrons, and the two across it 0.37 each on average; Al2's p orbital along the axis of Vzz holds 0.40 electrons, and the two across it 0.38 each on average. These counts move charge from anions to cations, so they compare only between sites with like neighbours, and to about 0.03 electron. In our tests an imbalance of under 0.2 electron followed the gradient poorly.", "Where the asymmetry is near 1, Vzz's sign and axis say little.", "The remaining notes are on the crystal's structure and ground state.", "The crystal lies 109 meV per atom above another structure of this formula, a measured one (COD 2300448) in space group R-3c."]}, "run_times": {"this_property": ["r²SCAN single point with electric field gradients (20 atoms, 180 k-points): 8 s on 16 vCPUs (Intel Xeon).", "r²SCAN single point (20 atoms, 180 k-points): 10 s on 16 vCPUs (Intel Xeon).", "Together these used 4.8 vCPU-minutes."]}}